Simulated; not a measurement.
{"formula": "Ca6Sn2O", "space_group": "Fm-3m", "property": "electric field gradients and quadrupole couplings", "method": {"name": "r²SCAN", "program": "dft", "known_error": "In our tests on 74 crystals, 83 quadrupole couplings of various elements lay typically 10% from the measured ones, and within 25% four times in five, though small ones can be far off."}, "notes": ["The gradients are for atoms at rest. Vzz is the tensor's principal value of largest size. A coupling is the size of eQVzz/h, for the isotope's tabulated quadrupole moment Q (Stone, IAEA, INDC(NDS)-0833, 2021).", "Spin–orbit coupling is left out, which can move the gradients at and beside Sn. In our tests it moved some heavy elements' by next to nothing, and Bi's in Bi₂Se₃ by over half."], "caution": "The crystal's structure or ground state is in some doubt; see the notes after the results.", "values": {"sites": {"Ca": {"Vzz_1e21_V_per_m2": -2.42, "asymmetry": 0.0, "Vzz_axis": "along ⟨100⟩ (towards a neighbouring O)", "isotope": "43Ca", "quadrupole_coupling_size_MHz": 2.39, "highest_NQR_line_MHz": 0.512}, "Sn": {"Vzz_1e21_V_per_m2": 0.0}, "O": {"Vzz_1e21_V_per_m2": 0.0}}}, "structure": {"cell": {"a": 9.831}, "sites": [["Ca", "24e", 0.2441, 0, 0], ["Sn", "8c", 0.25, 0.25, 0.25], ["O", "4a", 0, 0, 0]], "relaxed_in": "r²SCAN", "starting_structure": "a calculated one from the Alexandria database"}, "ground_state": {"method": "r²SCAN", "program": "dft", "energy_above_hull_meV_per_atom": 30, "magnetic_order": "none"}, "notes_on_the_results": {"notes": ["Among the atoms of Ca, Vzz lies along 3 different directions.", "The remaining notes are on the crystal's structure and ground state.", "In r²SCAN, a gap as narrow as this crystal's is often half the real one, or less."]}, "run_times": {"this_property": ["r²SCAN single point with electric field gradients (9 atoms, 6×6×6 k-mesh): 3 s on 4 vCPUs (AMD EPYC)."]}}